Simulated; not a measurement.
{"formula": "Ca5Zr3F22", "space_group": "P2_12_12", "property": "band gap", "method": {"name": "HSE06, without phonons or spin–orbit coupling, but for the values that name the coupling", "program": "dft"}, "notes": ["Coordinates of k are in the reciprocal axes of the conventional cell."], "structure": {"cell": {"a": 7.387, "b": 9.993, "c": 9.893}, "sites": [["Ca", "2a", 0, 0, 0.0183], ["Ca", "2a", 0, 0, 0.4621], ["Ca", "2b", 0, 0.5, 0.9409], ["Ca", "4c", 0.2366, 0.2885, 0.2475], ["Zr", "2b", 0, 0.5, 0.5392], ["Zr", "4c", 0.2475, 0.2123, 0.7772], ["F", "4c", 0.0037, 0.1971, 0.8788], ["F", "4c", 0.0167, 0.6552, 0.1204], ["F", "4c", 0.0574, 0.8506, 0.2904], ["F", "4c", 0.0647, 0.1528, 0.6291], ["F", "4c", 0.0818, 0.6165, 0.3709], ["F", "4c", 0.0887, 0.3905, 0.7139], ["F", "4c", 0.2166, 0.0093, 0.8296], ["F", "4c", 0.2215, 0.6111, 0.605], ["F", "4c", 0.2254, 0.3939, 0.4684], ["F", "4c", 0.2385, 0.1127, 0.1053], ["F", "4c", 0.2409, 0.8515, 0.0671]], "relaxed_in": "r²SCAN", "starting_structure": "a measured one from the Crystallography Open Database"}, "values": {"band_gap_eV": 7.78, "gap_type": "direct", "valence_top_at": "zone-boundary point k = (0, 0, 0.5)", "conduction_bottom_at": "zone-boundary point k = (0, 0, 0.5)", "least_direct_gap_eV": 7.78, "band_gap_with_spin_orbit_eV": 7.78}, "ground_state": {"method": "r²SCAN", "program": "dft", "energy_above_hull_meV_per_atom": 0, "band_gap_eV": 6.22, "magnetic_order": "none"}, "notes_on_the_results": {"notes": ["Spin–orbit coupling doesn't change the gap in r²SCAN on this structure, and so is taken not to change HSE06's."], "on_the_method": {"known_error": "In our tests on 19 halides to which it gave over 6 eV, HSE06 was 2 eV narrower than the measured gap on average."}}, "run_times": {"this_property": ["HSE06 single point with band energies (60 atoms, 12 k-points, bands at 6 k-points): 79 s on 32 vCPUs (AMD EPYC).", "r²SCAN+SOC single point with band energies (60 atoms, 3×3×3 k-mesh, with a search for the band edges over many further k-points): 10 min on 16 vCPUs (AMD EPYC).", "Together these used 3.4 vCPU-hours.", "Of these, the runs added for a study of the band edges with spin–orbit coupling (methods run: r²SCAN+SOC) used 2.7 vCPU-hours.", "A calculation may also rest on runs that weren't added for it."]}}